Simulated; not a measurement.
{"formula": "MnRhPt2", "space_group": "Cmmm", "property": "plasma frequency and Fermi velocity", "method": {"name": "r²SCAN", "program": "Our DFT code and BoltzTraP2 26.3.1", "known_error": "In our tests on 28 metals, its plasma frequencies missed the measured ones by 13% in the median and were mostly too high, most of all in the magnets Fe and FeSn, at 1.7 and 2.6 times the measured."}, "notes": ["BoltzTraP2 interpolated the bands from 5517 irreducible k-points. The sums over the Fermi surface are at 300 K, without spin–orbit coupling. The plasma frequency is Drude's, unscreened. All electrons are taken to have one mean free path λ, which isn't calculated. Correlations that make electrons heavier are left out.", "These are the figures of the magnetic order that is given, and can change much with that order.", "The remaining notes are on the crystal's structure and ground state.", "r²SCAN can give a metal moments that are too large, or that the real one lacks, and can choose the wrong order."], "structure": {"cell": {"a": 5.484, "b": 7.709, "c": 2.757}, "sites": [["Mn", "2a", 0, 0, 0], ["Rh", "2b", 0.5, 0, 0], ["Pt", "4f", 0.25, 0.25, 0.5]], "relaxed_in": "r²SCAN", "starting_structure": "a calculated one from the Alexandria database"}, "values": {"plasma_frequency_eV": 5.34, "rms_fermi_velocity_1e5_m_per_s": 4.96, "resistivity_times_mean_free_path_1e-16_ohm_m2": 9.19, "lowest_plasma_frequency_eV": 4.1, "highest_plasma_frequency_eV": 6.17, "resistivity_times_mean_free_path_along_best_axis_1e-16_ohm_m2": 7.65, "resistivity_times_mean_free_path_along_worst_axis_1e-16_ohm_m2": 13.7}, "ground_state": {"method": "r²SCAN", "program": "our DFT code", "energy_above_hull_meV_per_atom": 12, "magnetic_order": "antiferromagnetic"}, "repeats": [{"of": "a sum over the Fermi surface", "report": ["Fermi surface at 300 K, on the structure that our DFT code relaxed, by BoltzTraP2 on VASP's bands in r²SCAN without spin–orbit coupling.", "The plasma frequency is 6.24 eV along c, 5.59 along a and 4.20 along b, with a root mean square of 5.41. The root-mean-square velocity is 5.02 × 10⁵ m/s. On its own k-mesh and at 300 K, this sum has 0.65 states per eV and atom at the Fermi level.", "With one mean free path for all electrons, the resistivity times that path is 7.58 × 10⁻¹⁶ Ω m² along c, 8.03 along a and 13.3 along b, with a harmonic mean of 9.05.", "Each run chooses its own uniform k-mesh, which here has 85,184 points, so part of any difference from another run may be the mesh's."], "run_times": {"this_calculation": ["BoltzTraP2, band interpolation and Boltzmann transport, 4 runs (8 atoms, 16 bands): from 7 s (108 irreducible k-points) to 41 s (2,035 irreducible k-points) on 4 vCPUs, summing to 75 s.", "BoltzTraP2, band interpolation and Boltzmann transport, 2 runs (8 atoms, 16 bands): 2.5 min (5,517 irreducible k-points) and 7.8 min (11,650 irreducible k-points) on 32 vCPUs."]}}], "notes_on_the_results": {"notes": ["The plasma frequency is 6.17 eV along c, 5.52 along a and 4.10 along b, with a root mean square of 5.34. On their own k-mesh, these sums have 0.64 states per eV and atom at the Fermi level.", "The resistivity times λ is 7.65 × 10⁻¹⁶ Ω m² along c, 8.16 along a and 13.7 along b, with a harmonic mean of 9.19."]}, "run_times": {"this_property": ["Our DFT code, r²SCAN single point with band energies, 21 runs (8 atoms, 810 k-points, spin-polarised): from 16 s (bands at 613 k-points) to 45 s (bands at 320 k-points) on 16 vCPUs, summing to 10 min.", "BoltzTraP2, band interpolation and Boltzmann transport, 4 runs (8 atoms, 16 bands): from 7 s (108 irreducible k-points) to 30 s (2,035 irreducible k-points) on 4 vCPUs (Intel Xeon), summing to 62 s.", "BoltzTraP2, band interpolation and Boltzmann transport (8 atoms, 16 bands, 5,517 irreducible k-points): 1.7 min on 32 vCPUs (Intel Xeon).", "Together these used 3.7 vCPU-hours."]}}